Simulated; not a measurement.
{"formula": "Rb2TlMg2Br7", "space_group": "I4/mmm", "property": "orbital make-up of the electronic states", "method": {"name": "r²SCAN+rVV10, with Löwdin's projections of the states", "program": "our DFT code", "known_error": "In our tests on 61 crystals, our DFT code and VASP agreed within 0.05 eV on a centre and 1 point on a share nine times in ten, but another choice of orbitals often changes a share by 10 to 60% of itself, and typically moves a centre by 0.1 eV, or by 0.3 for an early metal's d and 0.7 for a metal's p."}, "notes": ["Our DFT code projects the states on free atoms' orbitals, made orthogonal by Löwdin's method, and our own script averages over energy, so counts and shares are approximate.", "A shell's centre is the mean energy of the middle 80% of its filled states, over all its element's atoms, and its marks are the means around their 10% and 90% points. Its count includes its share of the bonds, so a formally empty shell has one too.", "Energies are from the valence-band top, and states are counted down to −17 eV. A shell may have gaps between its marks, so its centre is a mean and needn't be a level. Weight in a distant band can pull a mark far out, and the centre too.", "The shares of the highest filled and the lowest empty state are means over any states that are degenerate with them. Those within 0.3 eV can differ, since a flatter band nearby can outweigh that state.", "These states are calculated without spin–orbit coupling, which would split Br 4p, Rb 4p and Tl 6p.", "The remaining notes are on the crystal's structure and ground state.", "Without spin–orbit coupling, the gap in r²SCAN+rVV10 of a halide of Tl or Pb is typically about 10% too narrow.", "With spin–orbit coupling a gap in r²SCAN+rVV10 is usually too narrow, so it needn't be nearer the real one than the gap without."], "caution": "Some of these results are doubtful; see the notes after them.", "structure": {"cell": {"a": 5.26, "c": 27.212}, "sites": [["Rb", "4e", 0, 0, 0.1806], ["Tl", "2a", 0, 0, 0], ["Mg", "4e", 0, 0, 0.4012], ["Br", "2b", 0, 0, 0.5], ["Br", "4e", 0, 0, 0.305], ["Br", "8g", 0, 0.5, 0.0935]], "relaxed_in": "r²SCAN+rVV10", "starting_structure": "a calculated one from the Alexandria database"}, "values": {"filled_shells": {"Rb 4p": {"electrons_per_atom": 6.0, "centre_eV": -9.33, "lower_mark_eV": -9.4, "upper_mark_eV": -9.3}, "Tl 6s": {"electrons_per_atom": 2.0, "centre_eV": -3.34, "lower_mark_eV": -4.1, "upper_mark_eV": -0.8}, "Tl 6p": {"electrons_per_atom": 0.7, "centre_eV": null, "lower_mark_eV": null, "upper_mark_eV": -0.8}, "Br 4p": {"electrons_per_atom": 5.7, "centre_eV": -1.38, "lower_mark_eV": -3.1, "upper_mark_eV": -0.4}}, "shares_within_0.3_eV_of_the_valence_band_top_percent": {"Br 4p": 99, "the rest": 1}, "shares_within_0.3_eV_of_the_conduction_band_bottom_percent": {"Tl 6p": 7, "Br 4p": 6, "the rest": 87}, "shares_of_the_highest_filled_state_percent": {"Br 4p": 99, "the rest": 1}, "shares_of_the_lowest_empty_state_percent": {"Br 4p": 4, "Tl 6s": 1, "the rest": 95}}, "ground_state": {"method": "r²SCAN+rVV10", "program": "our DFT code", "energy_above_hull_meV_per_atom": 27, "magnetic_order": "none"}, "notes_on_the_results": {"notes": ["Part of Tl 6p lies far down, among the s bands, which pull its lower mark down to −13.9 eV, and can pull its centre too, which comes out at −3.99 eV, so neither is given as a value.", "The highest energy at which Rb 4p holds most of the states is −9.26 eV, and the next band begins 4.60 eV above that.", "The rest of the states lies in shells that aren't named, such as most elements' outer s, or in no orbital, as between the atoms. At the conduction-band bottom it is so large that the named shells are a poor description. Most metals' empty p shells aren't projected on, so their neighbours' counts and shares take in part of that weight."]}, "run_times": {"this_property": ["Our DFT code, r²SCAN+rVV10 single point with density of states (12 atoms, 5×5×5 k-mesh, 11×11×11 k-mesh for the density of states): 42 s on 16 vCPUs (Intel Xeon)."]}}